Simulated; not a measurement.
{"material": "amorphous SiO₂/largely crystalline HfO₂ with an oxide layer of 50% Po and 50% Y, at 3.6×10¹⁴ cations/cm²", "family": "thinner and thicker dipole layers between amorphous silica and largely crystalline hafnia", "design": {"dopant": "Y", "codopant": "Po", "share": 50, "cations": 4}, "added_cations_1e14_per_cm2": {"Po": 1.81, "Y": 1.81}, "method": "Learned potentials made this structure. NEP89 quenched the two films, and PET-MAD relaxed them, and then, with every mass set to 25 u, melted the middle of the stack at 5000 K, held it at 3200 K for 4.5 ps, cooled it to 1400 K in 9 ps and then to 100 K, and relaxed it. r²SCAN at 500 eV (PAW, Γ point, dipole correction) then relaxed it for up to 12 steps, towards 0.12 eV/Å. Atoms tagged 0 stayed where the potentials put them, and those tagged 2 moved as one body. The undoped stacks' and crystalline oxides' values were calculated beforehand in the DFT code, with the same PAW files. A threshold shift is the vacuum step of a blank, which is the same stack with a layer of HfO₂, less this stack's. The blank's layer has as many cations as this one. What HSE06 adds to the blank is taken from a blank with eight. No cell was tested for whether bonds still join the silica to the hafnia.", "check_against_measurements": "At this dose the method failed its check. With La, Al and Y, mean shifts from the blank were 0.165 V off, where predicting no shift gives 0.166, though the three came out in the measured order. From the stack with no layer, which wasn't the check's zero, they were 0.05 V off. The measured values were interpolated or scaled from other doses, and the other elements and quantities are unchecked at this one. No measured shift was compared for Po. Measured with Y alone, in other stacks: −0.14 V for 0.1 nm of its oxide, and −0.22 V for 0.7 nm (Zheng et al., IEEE Transactions on Electron Devices, 2022).", "limits": "There is no silicon channel, gate metal or fixed charge, and the layer was put at the interface by hand. The potentials have no explicit long-range electrostatics. PET-MAD's energies favour large dipoles more than r²SCAN's do, so it probably exaggerates differences between layers. The slab's free faces can set its gap. The melt's height is fixed by an assumed volume for each oxide, which the added thickness mostly repeats.", "note": "This is one small glass. Its step scatters from glass to glass by 0.6 to 1.2 V, depending on the layer, so only the mean of many is a prediction. A state's shares are as the DFT code divides it among the atoms, and another division would give other shares.", "zero_of_the_shifts": "The blank only adds HfO₂ to HfO₂, which should shift nothing, yet its vacuum step lies 0.21 ± 0.05 V from that of the stack with no layer, for an unknown cause. So the zero of these shifts is unsure by about that much, and those from the blank were mostly more negative than the measured ones.", "threshold_shift_of_all_cells_V": {"mean": -0.517, "standard_error": 0.073, "cells": 127, "mean_from_the_stack_with_no_layer": -0.297}, "r2SCAN": {"vacuum_step_hafnia_less_silica_eV": -1.348, "slab_gap_eV": 3.407, "highest_filled_state_shares": {"O": 0.95, "Si": 0.0, "Hf": 0.04, "Y": 0.0, "Po": 0.0}, "lowest_empty_state_shares": {"O": 0.44, "Si": 0.0, "Hf": 0.07, "Y": 0.01, "Po": 0.48}, "threshold_shift_V": -0.027, "largest_force_left_eV_per_angstrom": 0.387, "dopants": {"Po": {"effective_coordination_number": 3.83, "oxygen_bond_angstrom": 2.135, "share_of_its_oxygens_on_Si": 0.1, "share_of_its_oxygens_on_Hf": 0.7}, "Y": {"effective_coordination_number": 4.08, "oxygen_bond_angstrom": 2.187, "share_of_its_oxygens_on_Si": 0.44, "share_of_its_oxygens_on_Hf": 0.33}}, "Si_O_Si_bridges": 45, "oxygens_on_one_Si": 6, "O_O_bonds": 0}, "structure_from_the_learned_potentials": {"cell_angstrom": [10.5, 10.5, 28.0], "elements": "O O O O Si O O Si O O O Si O O Si O O Si O O O O O O O O O O Si O Si O Si O O Si O Si O O O O Si O Si O O Si O O Si Si Si O O Si O O O O O Si Si O Si Si O Si Si Si O O O O O O O O O O Hf Hf Hf Hf Hf O Hf O O Hf Hf O O O O O O O O Hf O O O Hf Hf O Hf O O Hf Hf O Hf O O Hf O O O O O O Hf O O Hf Hf Hf O O Hf Hf Hf O Hf O O O O O O O O O Y O Y O O O Po O O O Po", "tags": "01000010101100001000110010110110011101110110101010101000111111100011011021212121222121112212122222112212122111122221211112211211211122221111122111111111111", "positions_angstrom": [[1.927, 1.31, 7.65], [7.611, 9.322, 12.663], [3.949, 4.829, 5.879], [0.362, 1.265, 5.529], [1.901, 1.433, 6.017], [4.692, 8.739, 5.394], [3.066, 7.177, 14.054], [2.369, 4.428, 6.008], [1.803, 0.62, 12.394], [0.579, 6.617, 7.452], [7.878, 6.234, 12.18], [4.044, 6.159, 13.247], [9.398, 4.539, 7.23], [5.057, 4.369, 8.079], [8.849, 8.543, 6.074], [2.846, 0.21, 5.502], [0.838, 8.834, 11.924], [0.757, 1.27, 8.766], [10.086, 7.746, 5.353], [2.122, 8.178, 5.874], [9.639, 0.32, 11.661], [8.909, 4.145, 10.863], [7.41, 8.107, 5.441], [7.438, 3.297, 8.455], [5.387, 2.552, 9.851], [5.612, 6.641, 6.688], [4.798, 7.934, 9.541], [2.424, 7.163, 10.519], [5.364, 5.053, 6.648], [0.838, 3.754, 11.915], [3.425, 0.141, 12.27], [6.166, 9.104, 7.513], [8.04, 3.655, 6.978], [0.657, 6.277, 12.191], [0.34, 5.08, 9.565], [8.92, 7.916, 9.258], [9.86, 1.13, 7.962], [0.675, 10.355, 11.403], [4.455, 1.238, 11.711], [0.433, 2.544, 9.714], [2.357, 2.89, 5.455], [8.246, 9.176, 10.055], [7.896, 5.456, 10.797], [6.804, 4.389, 6.167], [1.406, 4.97, 12.84], [1.598, 4.3, 7.464], [3.441, 9.406, 11.226], [5.981, 8.136, 6.205], [7.098, 0.872, 11.111], [1.528, 5.65, 5.254], [5.593, 1.148, 10.558], [9.491, 1.085, 6.374], [6.088, 3.81, 9.2], [8.904, 10.156, 5.923], [3.611, 9.394, 7.7], [0.962, 7.053, 5.935], [7.8, 2.915, 16.597], [10.411, 7.722, 9.873], [8.2, 6.491, 9.549], [1.064, 0.079, 9.839], [6.44, 4.854, 10.374], [8.144, 10.128, 11.392], [3.823, 7.894, 10.822], [8.875, 8.168, 7.648], [4.966, 9.235, 8.592], [0.256, 5.11, 7.968], [4.672, 7.158, 12.02], [10.47, 3.84, 10.554], [3.306, 9.262, 6.101], [0.92, 7.437, 11.096], [5.257, 0.023, 9.471], [8.444, 2.309, 6.154], [2.478, 6.574, 22.684], [2.436, 5.48, 19.097], [2.474, 1.324, 22.687], [5.879, 7.872, 18.697], [5.976, 9.014, 22.743], [9.464, 7.906, 19.032], [4.223, 1.364, 20.733], [4.991, 2.592, 16.724], [9.477, 5.202, 21.213], [4.226, 2.617, 22.317], [0.727, 7.866, 22.314], [9.448, 4.266, 17.382], [7.725, 7.867, 22.314], [2.394, 0.305, 19.085], [9.499, 9.295, 17.626], [7.605, 0.294, 16.898], [7.725, 1.366, 20.732], [0.726, 2.616, 22.315], [3.814, 8.717, 14.96], [2.477, 9.014, 22.746], [0.492, 5.479, 17.047], [0.728, 4.088, 20.926], [0.722, 1.365, 20.731], [2.476, 3.765, 22.744], [9.475, 6.571, 22.685], [7.723, 6.616, 20.73], [5.375, 5.863, 14.056], [2.36, 9.44, 17.563], [5.974, 6.573, 22.684], [9.476, 3.762, 22.738], [2.565, 2.671, 18.163], [2.478, 10.452, 21.218], [0.837, 1.732, 18.563], [5.976, 1.324, 22.687], [5.976, 5.203, 21.214], [2.512, 2.382, 14.953], [9.318, 0.172, 19.084], [7.692, 6.811, 18.63], [4.343, 1.64, 18.398], [7.726, 9.339, 20.927], [5.976, 10.453, 21.217], [9.477, 9.011, 22.738], [5.977, 3.764, 22.741], [7.702, 1.57, 18.684], [4.224, 6.614, 20.728], [9.434, 5.4, 19.077], [2.17, 9.675, 15.503], [4.225, 0.027, 17.2], [6.001, 5.429, 19.095], [4.226, 4.087, 20.927], [4.226, 7.865, 22.315], [5.86, 8.834, 15.259], [4.405, 5.346, 17.067], [7.726, 2.617, 22.315], [5.909, 9.259, 17.282], [5.976, 4.221, 17.38], [4.226, 9.337, 20.928], [6.127, 2.808, 18.906], [0.782, 6.732, 18.643], [4.1, 6.647, 18.573], [9.478, 10.452, 21.215], [0.73, 9.339, 20.928], [2.476, 5.202, 21.214], [7.726, 4.089, 20.926], [6.102, 0.186, 18.987], [9.298, 1.112, 14.714], [9.464, 2.725, 18.721], [0.644, 8.247, 17.198], [3.962, 8.096, 16.954], [9.476, 1.32, 22.687], [0.725, 6.613, 20.73], [7.837, 8.276, 17.123], [1.024, 0.945, 14.939], [0.583, 0.31, 17.157], [6.777, 7.481, 13.435], [4.017, 10.181, 13.656], [2.458, 7.967, 18.937], [0.434, 2.918, 16.611], [7.437, 1.43, 15.195], [1.033, 4.74, 14.39], [7.726, 5.402, 17.093], [3.045, 5.025, 12.659], [2.159, 4.019, 16.062]]}, "structure_after_r2SCAN": {"cell_angstrom": [10.5, 10.5, 28.0], "elements": "O O O O Si O O Si O O O Si O O Si O O Si O O O O O O O O O O Si O Si O Si O O Si O Si O O O O Si O Si O O Si O O Si Si Si O O Si O O O O O Si Si O Si Si O Si Si Si O O O O O O O O O O Hf Hf Hf Hf Hf O Hf O O Hf Hf O O O O O O O O Hf O O O Hf Hf O Hf O O Hf Hf O Hf O O Hf O O O O O O Hf O O Hf Hf Hf O O Hf Hf Hf O Hf O O O O O O O O O Y O Y O O O Po O O O Po", "tags": "01000010101100001000110010110110011101110110101010101000111111100011011021212121222121112212122222112212122111122221211112211211211122221111122111111111111", "positions_angstrom": [[1.927, 1.31, 7.65], [7.39, 9.189, 12.571], [3.949, 4.829, 5.879], [0.362, 1.265, 5.529], [1.901, 1.433, 6.017], [4.692, 8.739, 5.394], [2.936, 7.385, 13.802], [2.369, 4.428, 6.008], [1.759, 0.742, 12.046], [0.579, 6.617, 7.452], [7.798, 6.14, 12.206], [3.915, 6.201, 13.283], [9.398, 4.539, 7.23], [5.057, 4.369, 8.079], [8.849, 8.543, 6.074], [2.846, 0.21, 5.502], [0.848, 8.857, 11.92], [0.757, 1.27, 8.766], [10.086, 7.746, 5.353], [2.122, 8.178, 5.874], [9.568, 0.206, 11.775], [8.896, 4.119, 10.839], [7.41, 8.107, 5.441], [7.438, 3.297, 8.455], [5.38, 2.537, 9.858], [5.612, 6.641, 6.688], [4.792, 7.967, 9.58], [2.427, 7.212, 10.546], [5.364, 5.053, 6.648], [0.773, 3.771, 11.953], [3.315, 0.258, 12.276], [6.166, 9.104, 7.513], [8.04, 3.655, 6.978], [0.615, 6.292, 12.206], [0.344, 5.054, 9.563], [8.927, 7.902, 9.257], [9.86, 1.13, 7.962], [0.606, 10.34, 11.324], [4.505, 1.216, 11.768], [0.463, 2.507, 9.765], [2.357, 2.89, 5.455], [8.247, 9.163, 10.039], [7.88, 5.419, 10.789], [6.804, 4.389, 6.167], [1.314, 4.972, 12.905], [1.598, 4.3, 7.464], [3.582, 9.352, 11.498], [5.981, 8.136, 6.205], [7.088, 0.841, 11.1], [1.528, 5.65, 5.254], [5.587, 1.134, 10.564], [9.491, 1.085, 6.374], [6.079, 3.791, 9.193], [8.904, 10.156, 5.923], [3.611, 9.394, 7.7], [0.962, 7.053, 5.935], [6.567, 2.327, 16.576], [10.411, 7.703, 9.884], [8.204, 6.482, 9.573], [0.904, -0.03, 9.734], [6.424, 4.836, 10.361], [8.062, 10.053, 11.401], [3.849, 7.886, 10.886], [8.875, 8.168, 7.648], [4.966, 9.235, 8.592], [0.256, 5.11, 7.968], [4.684, 6.998, 11.988], [10.466, 3.825, 10.562], [3.306, 9.262, 6.101], [0.918, 7.445, 11.117], [5.201, 0.028, 9.479], [8.444, 2.309, 6.154], [1.416, 6.059, 22.559], [1.422, 5.004, 18.944], [1.412, 0.81, 22.562], [4.884, 7.372, 18.686], [4.914, 8.5, 22.618], [8.44, 7.404, 18.899], [3.161, 0.85, 20.608], [3.449, 2.432, 16.714], [8.415, 4.688, 21.088], [3.165, 2.103, 22.192], [-0.334, 7.352, 22.19], [8.392, 3.73, 17.258], [6.663, 7.352, 22.189], [1.377, -0.266, 18.916], [8.455, 8.802, 17.516], [6.662, -0.21, 16.952], [6.664, 0.852, 20.607], [-0.335, 2.102, 22.19], [3.138, 8.963, 14.9], [1.415, 8.5, 22.621], [-0.584, 4.958, 16.918], [-0.334, 3.574, 20.802], [-0.34, 0.851, 20.606], [1.415, 3.251, 22.619], [8.413, 6.056, 22.56], [6.662, 6.102, 20.605], [5.176, 5.914, 14.2], [1.312, 8.95, 17.332], [4.913, 6.059, 22.56], [8.415, 3.248, 22.613], [1.369, 2.183, 18.302], [1.417, 9.938, 21.093], [-0.335, 1.194, 18.476], [4.914, 0.81, 22.562], [4.914, 4.688, 21.089], [1.364, 2.053, 14.813], [8.337, -0.301, 18.973], [6.678, 6.278, 18.504], [3.148, 1.185, 18.35], [6.664, 8.825, 20.802], [4.914, 9.939, 21.092], [8.415, 8.496, 22.613], [4.915, 3.25, 22.616], [6.625, 1.127, 18.564], [3.162, 6.1, 20.603], [8.391, 4.897, 18.954], [1.24, 9.396, 15.284], [3.272, -0.287, 16.971], [4.936, 4.897, 18.95], [3.164, 3.573, 20.802], [3.164, 7.35, 22.19], [5.262, 9.063, 15.2], [3.417, 5.042, 16.851], [6.665, 2.103, 22.19], [4.957, 8.843, 17.358], [4.893, 3.745, 17.25], [3.164, 8.823, 20.803], [4.954, 2.259, 18.72], [-0.255, 6.208, 18.477], [3.1, 6.221, 18.426], [8.416, 9.938, 21.09], [-0.332, 8.824, 20.803], [1.415, 4.688, 21.089], [6.664, 3.575, 20.801], [5.026, -0.326, 18.928], [8.173, 0.362, 14.731], [8.352, 2.259, 18.673], [-0.395, 7.753, 17.025], [3.155, 7.824, 16.762], [8.415, 0.806, 22.562], [-0.336, 6.099, 20.605], [6.785, 7.748, 17.018], [-0.134, 0.615, 14.947], [-0.448, -0.228, 17.036], [6.645, 7.341, 13.415], [3.521, 10.6, 13.856], [1.458, 7.457, 18.66], [-0.663, 2.355, 16.551], [6.291, 0.655, 15.11], [0.945, 4.801, 14.456], [6.694, 4.883, 16.979], [2.952, 5.019, 12.753], [1.353, 3.517, 16.131]]}, "run_times": ["melt and quench of 2 cells with the learned potential PET-MAD, 64 runs (155 atoms): 2,011 to 4,575 s each on 4 vCPUs (AMD EPYC, Intel Xeon).", "r²SCAN relaxation, 128 runs (155 atoms): 317 to 1,698 s each on 16 vCPUs (AMD EPYC, Intel Xeon).", "HSE06 single point, 4 runs (155 atoms): 602 to 861 s each on 16 vCPUs (AMD EPYC)."]}